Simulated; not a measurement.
{"formula": "Li2PbPaCl8", "space_group": "P-1", "property": "orbital make-up of the electronic states", "method": {"name": "r²SCAN+rVV10, with Löwdin's projections of the states", "program": "our DFT code", "known_error": "In our tests on 61 crystals, our DFT code and VASP agreed within 0.05 eV on a centre and 1 point on a share nine times in ten, but another choice of orbitals often changes a share by 10 to 60% of itself, and typically moves a centre by 0.1 eV, or by 0.3 for an early metal's d and 0.7 for a metal's p."}, "notes": ["Our DFT code projects the states on free atoms' orbitals, made orthogonal by Löwdin's method, and our own script averages over energy, so counts and shares are approximate.", "A shell's centre is the mean energy of the middle 80% of its filled states, over all its element's atoms, and its marks are the means around their 10% and 90% points. Its count includes its share of the bonds, so a formally empty shell has one too.", "Energies are from the valence-band top, and states are counted down to −12 eV, or −17 for Pb 6s, Pb 6p, Pa 6d and Cl 3p. A shell may have gaps between its marks, so its centre is a mean and needn't be a level. Weight in a distant band can pull a mark far out, and the centre too.", "In reality the 5f states of Pa are much changed by spin–orbit coupling and by correlation, which are left out, so their figures are only a rough guide.", "The shares of the highest filled and the lowest empty state are means over any states that are degenerate with them. Those within 0.3 eV can differ, since a flatter band nearby can outweigh that state.", "The rest of the states lies in shells that aren't named, such as most elements' outer s, or in no orbital, as between the atoms. Most metals' empty p shells aren't projected on, so their neighbours' counts and shares take in part of that weight.", "The d shell of Pa is wide enough to take in part of the neighbours' states, so its weight in the filled states can be too high.", "These states are calculated without spin–orbit coupling, which would split Pb 6p.", "The remaining notes are on the crystal's structure and ground state.", "Few compounds of Pa have been made, so a missing competing phase is likelier than usual.", "A partly filled 5f shell has several states in r²SCAN, and a calculation can end in one that is up to 0.1 eV per atom above the lowest, with another gap and another ranking of the magnetic orders.", "r²SCAN puts the filled 5f levels of protactinium too high and the empty ones too low, so the real gap may be much wider than r²SCAN's, as it was by 1.5 to 2 eV in our tests of three dioxides.", "With spin–orbit coupling a gap in r²SCAN+rVV10 is usually too narrow, so it needn't be nearer the real one than the gap without.", "r²SCAN+rVV10 can choose the wrong magnetic order, or give one to a crystal that really has none."], "caution": "The crystal's structure or ground state is in some doubt; see the notes after the results.", "values": {"filled_shells": {"Pb 6s": {"electrons_per_atom": 2.0, "centre_eV": -7.93, "lower_mark_eV": -9.3, "upper_mark_eV": -2.4}, "Pb 6p": {"electrons_per_atom": 1.2, "centre_eV": null, "lower_mark_eV": null, "upper_mark_eV": -3.9}, "Pa 6d": {"electrons_per_atom": 2.1, "centre_eV": null, "lower_mark_eV": null, "upper_mark_eV": -3.9}, "Pa 5f": {"electrons_per_atom": 1.8, "centre_eV": -1.56, "lower_mark_eV": -4.2, "upper_mark_eV": 0.0}, "Cl 3p": {"electrons_per_atom": 5.4, "centre_eV": -3.93, "lower_mark_eV": -5.2, "upper_mark_eV": -2.9}}, "shares_within_0.3_eV_of_the_valence_band_top_percent": {"Pa 5f": 99}, "shares_within_0.3_eV_of_the_conduction_band_bottom_percent": {"Pa 5f": 87, "Cl 3p": 10, "the rest": 3}, "shares_of_the_highest_filled_state_percent": {"Pa 5f": 99}, "shares_of_the_lowest_empty_state_percent": {"Pa 5f": 89, "Cl 3p": 8, "the rest": 3}, "other_spins_edge_below_the_valence_band_top_eV": 2.2, "other_spins_edge_above_the_conduction_band_bottom_eV": 0.32, "top_and_bottom_have_opposite_spins": false}, "structure": {"cell": {"a": 6.319, "b": 6.547, "c": 8.536, "alpha": 71.74, "beta": 90.28, "gamma": 79.43}, "sites": [["Li", "2i", 0.4593, 0.3606, 0.1743], ["Pb", "1a", 0, 0, 0], ["Pa", "1b", 0, 0, 0.5], ["Cl", "2i", 0.1171, 0.2366, 0.6734], ["Cl", "2i", 0.1021, 0.2629, 0.2067], ["Cl", "2i", 0.385, 0.7508, 0.5529], ["Cl", "2i", 0.4185, 0.7375, 0.0545]], "relaxed_in": "r²SCAN+rVV10", "starting_structure": "a calculated one from the Alexandria database"}, "ground_state": {"method": "r²SCAN+rVV10", "program": "our DFT code", "energy_above_hull_meV_per_atom": 60, "magnetic_order": "ferromagnetic", "kind_of_order_is_decided_in_this_method": false}, "notes_on_the_results": {"notes": ["Part of Pb 6p lies far down, among the s bands, which pull its lower mark down to −15.9 eV, and can pull its centre too, which comes out at −6.18 eV, so neither is given as a value.", "Part of Pa 6d lies far down, among the s bands, which pull its lower mark down to −16.4 eV, and can pull its centre too, which comes out at −6.96 eV, so neither is given as a value.", "The remaining notes are on the crystal's structure and ground state.", "The ground state's moments on protactinium are the spins alone, without the orbital moments that spin–orbit coupling brings. The real moments on protactinium, and their order, may be quite different, or they may vanish.", "The magnetic order is undecided, since the lowest states are too close to rank with confidence."]}, "run_times": {"this_property": ["Our DFT code, r²SCAN+rVV10 single point with density of states (12 atoms, 48 k-points, 567-point k-mesh for the density of states, spin-polarised): 3.1 min on 16 vCPUs (Intel Xeon)."]}}